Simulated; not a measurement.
{"formula": "HfNiGe", "space_group": "Pnma", "property": "optical response and colour of a metal", "method": {"name": "r²SCAN", "program": "dft", "known_error": "In our tests on 21 metals, its reflectance near 633 nm missed the measured one by 4 percentage points in the median, but by 19 to 28 in copper, TiN and AuAl₂, and in an earlier test by 38 in VN."}, "notes": ["The spectrum is that of independent particles, without local fields or spin–orbit coupling. The free electrons' damping isn't calculated, but taken as 0.1 eV. The transitions between bands are smeared by 0.1 eV, and their lifetimes, which would smooth peaks and dips, are left out.", "A reflectance is a flat surface's at normal incidence, and the colour is that of its mirror reflection in daylight. They and ε are means over polarisations. The film is free-standing and has that mean ε, and the sunlight is AM1.5G. The sphere is far smaller than the wavelength, and a value for a range is a mean over photon energy.", "The remaining notes are on the crystal's structure and ground state.", "A real form can lie above another if it is made at high pressure or temperature. DFT can also misrank two forms, as r²SCAN puts rutile above anatase, and hcp Co above bcc."], "caution": "Some of these results are doubtful; see the notes after them.", "values": {"unscreened_plasma_energy_of_free_electrons_eV": null, "polarisation_of_plasmon_and_onset": "none, as they are those of the mean ε", "lowest_plasmon_eV": null, "interband_onset_eV": null, "reflectance_percent": {"450 nm": 47, "550 nm": 49, "633 nm": 52, "650 nm": 53}, "permittivity_at_633_nm": {"ε1": 4.4, "ε2": 22}, "interband_ε2": {"0.5 eV": 22, "0.75 eV": 36, "1 eV": 38, "1.25 eV": 34, "1.5 eV": 26, "2 eV": 21, "3 eV": 14, "5 eV": 9.6}, "colour_CIELAB": {"L*": 75, "a*": 2, "b*": 3, "C*": 4}, "sunlight_absorbed_by_an_opaque_piece_percent": 47, "daylight_through_a_10_nm_film_percent": 24, "width_of_hyperbolic_range_eV": 0.0, "absorption_of_a_small_sphere_in_water_um2_per_um3": {"400 to 700 nm": 13, "700 to 1350 nm": 3.9}, "mean_interband_ε2_from_800_to_2500_nm": 33}, "structure": {"cell": {"a": 6.49, "b": 3.848, "c": 7.269}, "sites": [["Hf", "4c", 0.0184, 0.25, 0.1902], ["Ni", "4c", 0.1389, 0.25, 0.5622], ["Ge", "4c", 0.2652, 0.25, 0.8851]], "relaxed_in": "r²SCAN", "starting_structure": "a calculated one from the Materials Project"}, "ground_state": {"method": "r²SCAN", "program": "dft", "energy_above_hull_meV_per_atom": 37, "magnetic_order": "none"}, "notes_on_the_results": {"notes": ["In this method it is a semimetal, whose few free carriers depend on how the Fermi level is smeared. Their plasma energy comes out about 1.2 eV (0.9 along a, 1.4 along b and 1.1 along c), which is too rough to count as a value, and the plasmon gets none either.", "Up to 8 eV, the mean ε₂ of the transitions between bands has a local peak of 40 at 0.9 eV. It is already over 1 at 0.3 eV, the lowest energy that is looked at, so no onset is given.", "At 633 nm, depending on the polarisation, it reflects 47% along a, 52% along b and 56% along c, a contrast of 9 points.", "The absorption of a small sphere of it in water has no strong, clear peak between 0.5 and 5 eV, but rises to 43 μm² per μm³ by 5 eV. The sphere's plasmon needs ε₁ near −3.5 and a small ε₂.", "From 5.87 eV to 7.17 eV, ε₁ is negative for one polarisation and positive for another, and that is the widest of several such stretches. But to count as hyperbolic it has to be larger in size than ε₂ in both, and no such range is 0.05 eV wide. Within that stretch it comes nearest at 6.68 eV, where ε is −0.49 + 7.5i along a, −1.6 + 8.6i along b and 1.4 + 8.3i along c.", "The remaining notes are on the crystal's structure and ground state.", "The crystal lies 37 meV per atom above another structure of this formula, one built by analogy with a form of HfNiSn, in space group F-43m."]}, "run_times": {"this_property": ["r²SCAN single point with independent-particle optics (12 atoms, 320 k-points, 96 empty bands): 46 min on 16 vCPUs (AMD EPYC)."]}}